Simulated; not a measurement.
{"formula": "V6SnGe", "space_group": "Amm2", "property": "Bader charges", "method": {"name": "r²SCAN, with Bader's analysis of the density", "program": "our DFT code", "known_error": "In our tests on over 100 crystals, our DFT code's and VASP's mean charges of an element differed by 0.01 e in the median, and by about 0.3 e at most, in perchlorates, where our DFT code's match a calculation with all the electrons."}, "notes": ["Sites are numbered by element in the order of the structure's list, and are given only where an element's atoms differ by 0.05 e or more.", "A Bader charge is not an oxidation state: in a salt it's usually smaller, and in an alloy it also counts how the atoms share the space.", "Our own script averages the atoms' charges, and gives any maximum of the density on a bond between two like atoms of a non-metal or metalloid to those atoms.", "Electrons between the atoms, as in an electride, count as an atom's unless the density has a maximum there.", "The values leave out spin–orbit coupling.", "The remaining notes are on the crystal's structure and ground state.", "r²SCAN can give a metal moments that are too large, or that the real one lacks, and can choose the wrong order."], "caution": "The crystal's structure or ground state is in some doubt; see the notes after the results.", "structure": {"cell": {"a": 4.37, "b": 5.884, "c": 9.004}, "sites": [["V", "2a", 0, 0, 0], ["V", "2b", 0.5, 0, 0.2625], ["V", "4d", 0, 0.2464, 0.7321], ["V", "4e", 0.5, 0.2384, 0.0337], ["Sn", "2a", 0, 0, 0.4748], ["Ge", "2b", 0.5, 0, 0.7882]], "relaxed_in": "r²SCAN", "starting_structure": "a calculated one from the Alexandria database"}, "values": {"mean_charges_e": {"V": 0.4, "Sn": -1.16, "Ge": -1.27}, "charges_of_unlike_sites_e": {"V1": 0.38, "V2": 0.36, "V3": 0.45, "V4": 0.39}, "mean_basin_volumes_Å3": {"V": 12.4, "Sn": 21.8, "Ge": 19.6}}, "ground_state": {"method": "r²SCAN", "program": "our DFT code", "energy_above_hull_meV_per_atom": 78, "magnetic_order": "ferrimagnetic", "kind_of_order_is_decided_in_this_method": false}, "notes_on_the_results": {"notes": ["The remaining notes are on the crystal's structure and ground state.", "Another structure of this formula, one built by analogy with a form of V₆GeSi, in space group Pm-3, lies 37 meV per atom below the crystal.", "The magnetic order is undecided, since the lowest states are too close to rank with confidence."]}, "run_times": {"this_property": ["Our DFT code, r²SCAN single point with Bader charges (8 atoms, 768 k-points, spin-polarised): 96 s on 16 vCPUs (Intel Xeon)."]}}